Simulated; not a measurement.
{"formula": "BaIr4In6", "space_group": "I-42m", "property": "optical response and colour of a metal", "method": {"name": "r²SCAN", "program": "dft", "known_error": "In our tests on 21 metals, its reflectance near 633 nm missed the measured one by 4 percentage points in the median, but by 19 to 28 in copper, TiN and AuAl₂, and in an earlier test by 38 in VN."}, "notes": ["The spectrum is that of independent particles, without local fields or spin–orbit coupling. The free electrons' damping isn't calculated, but taken as 0.1 eV. The transitions between bands are smeared by 0.1 eV, and their lifetimes, which would smooth peaks and dips, are left out.", "A reflectance is a flat surface's at normal incidence, and the colour is that of its mirror reflection in daylight. They and ε are means over polarisations. The film is free-standing and has that mean ε, and the sunlight is AM1.5G. The sphere is far smaller than the wavelength, and a value for a range is a mean over photon energy. The dip is the lowest clear local minimum from 390 to 750 nm, and its place is only rough.", "The lowest plasmon is taken as the first energy at which ε₁ rises through zero with an ε₂ under 2, or under 5 if that zero is sharp. The strongest peak of energy loss can lie far higher. Over 8 eV ε₁ often grazes zero, so the plasmon can be many eV wide, and another zero could have counted. Its energy hasn't been tested against measurement."], "structure": {"cell": {"a": 7.054, "c": 9.943}, "sites": [["Ba", "2a", 0, 0, 0], ["Ir", "8i", 0.1604, 0.1604, 0.4205], ["In", "4c", 0, 0.5, 0], ["In", "8i", 0.1868, 0.1868, 0.7067]], "relaxed_in": "r²SCAN", "starting_structure": "a calculated one from the Alexandria database"}, "values": {"unscreened_plasma_energy_of_free_electrons_eV": 2.18, "least_unscreened_plasma_energy_over_polarisations_eV": 2.07, "polarisation_of_plasmon_and_onset": "along c", "lowest_plasmon_eV": 11.97, "interband_onset_eV": null, "reflectance_percent": {"450 nm": 39, "550 nm": 43, "633 nm": 41, "650 nm": 42}, "permittivity_at_633_nm": {"ε1": 3.4, "ε2": 12}, "dip_in_reflectance": {"wavelength_nm": 470, "reflectance_percent": 38}, "interband_ε2": {"0.5 eV": 75, "0.75 eV": 43, "1 eV": 23, "1.25 eV": 21, "1.5 eV": 19, "2 eV": 12, "3 eV": 11, "5 eV": 8.8}, "colour_CIELAB": {"L*": 71, "a*": -2, "b*": 4, "C*": 4}, "sunlight_absorbed_by_an_opaque_piece_percent": 50, "daylight_through_a_10_nm_film_percent": 34, "width_of_hyperbolic_range_eV": 0.0, "absorption_of_a_small_sphere_in_water_um2_per_um3": {"400 to 700 nm": 16, "700 to 1350 nm": 7.5}, "mean_interband_ε2_from_800_to_2500_nm": 32}, "ground_state": {"method": "r²SCAN", "program": "dft", "energy_above_hull_meV_per_atom": 44, "magnetic_order": "none"}, "notes_on_the_results": {"notes": ["The free electrons' plasma energy is 2.18 eV (2.1 across c and 2.4 along c). The plasmon is given for light polarised along c, where the crystal conducts best. That polarisation's ε₁ first rises through zero at 0.50 eV, but with an ε₂ of 51 that is too damped to count as a plasmon. The lowest zero that is sharp, or has little loss, is the plasmon at 11.97 eV.", "For light polarised along c, the ε₂ of the transitions between bands is already over 1 at 0.3 eV, the lowest energy that is looked at, so no onset is given. A clear window, in which it stays under 1 just above the plasmon, is looked for only where the plasmon lies under 5 eV.", "The absorption of a small sphere of it in water has no strong, clear peak between 0.5 and 5 eV, but rises to 55 μm² per μm³ by 5 eV. The sphere's plasmon needs ε₁ near −3.5 and a small ε₂.", "From 0.34 eV to 0.48 eV, ε₁ is negative for one polarisation and positive for another, and that is the widest of several such stretches. But to count as hyperbolic it has to be larger in size than ε₂ in both, and no such range is 0.05 eV wide. Within that stretch it comes nearest at 0.40 eV, where ε is 13 + 92i across c and −14 + 52i along c."]}, "run_times": {"this_property": ["r²SCAN single point with independent-particle optics (11 atoms, 6×6×6 k-mesh, 174 bands, k·p interpolation between the k-points): 1.9 min on 4 vCPUs (AMD EPYC)."]}}